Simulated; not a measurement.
{"formula": "CuZnP2O7", "space_group": "C2", "property": "band gap", "method": {"name": "HSE06, without phonons or spin–orbit coupling", "program": "dft", "known_error": "In our tests on nine magnetic oxides of copper, HSE06's gap was always wider than the measured one, by 1.4 eV on average."}, "notes": ["Whether the gap is direct is judged in the zone of the magnetic cell, which is twice as large as the crystal's primitive cell and folds its bands.", "Excitations within a partly filled d shell can absorb light far below this gap.", "The remaining notes are on the crystal's structure and ground state.", "r²SCAN can choose the wrong magnetic order, or give one to a crystal that really has none."], "caution": "The crystal's structure or ground state is in some doubt; see the notes after the results.", "values": {"band_gap_eV": 3.96, "gap_type": "indirect", "least_direct_gap_eV": 4.06, "sizes_of_the_largest_moments_within_atomic_spheres_μB": {"Cu": 0.8}}, "structure": {"cell": {"a": 6.716, "b": 8.197, "c": 4.542, "beta": 107.5}, "sites": [["Cu", "2a", 0, 0, 0], ["Zn", "2a", 0, 0.6211, 0], ["P", "4c", 0.2077, 0.3075, 0.4075], ["O", "2b", 0, 0.2934, 0.5], ["O", "4c", 0.1181, 0.8123, 0.2824], ["O", "4c", 0.2175, 0.1541, 0.2217], ["O", "4c", 0.207, 0.4616, 0.227]], "relaxed_in": "r²SCAN", "starting_structure": "a calculated one from the Materials Project"}, "ground_state": {"method": "r²SCAN", "program": "dft", "energy_above_hull_meV_per_atom": 15, "band_gap_eV": 1.43, "magnetic_order": "antiferromagnetic"}, "notes_on_the_results": {"notes": ["The remaining notes are on the crystal's structure and ground state.", "The crystal lies 15 meV per atom above another structure of this formula, one from the Materials Project in space group P-1."]}, "run_times": {"this_property": ["HSE06 single point with band energies (22 atoms, 45 k-points, bands at 11 k-points, spin-polarised): 73 s on 16 vCPUs (AMD EPYC)."]}}